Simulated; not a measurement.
{"series": "Guests put into the same voids of amorphous Ti₃₇Al₂₇C₃₆, in which only the guest changes", "guest": "Na", "host": "amorphous Ti₃₇Al₂₇C₃₆", "what": "One extra Na atom, put in turn into each cell's roomiest void and the roomiest that lies 4.5 Å or more from that, and the lowest way that was found out of the place in which it comes to rest. That can be the site of a host atom, which it has pushed away. These are single hops, often uphill or with neighbours moving too, and not a path across the film.", "method": "Plane-wave PAW DFT in our DFT code, in neutral cells at the host's own lattice, with a Gaussian smearing of 0.1 eV and no vibrational terms. r²SCAN relaxed the atoms to about 0.025 eV/Å, and ran climbing-image elastic bands to 0.06, at the one k-point (¼, ¼, ¼) and without the program's default test that a top has only one unstable direction. Its energies are single points with a search for lower electronic states, on a shifted 2×2×2 mesh, with a smooth cutoff centred on 510 eV, and are extrapolated to no smearing. PBEsol and RPBE have the same structures, scaled to the host's volume in that functional, with no relaxation or search of their own, so a very low barrier can come out negative. They start from r²SCAN's state, or for a foreign guest from V to Ni afresh, with a moment on it.", "search": "The learned potential PET-MAD-S 1.6 let the guest fall, up to six times, to any lower state that it found within 2 Å or behind a barrier under 0.3 eV. It then pulled it in up to 16 directions until it rested in a well 2 Å or more away, and relaxed up to six of those paths. r²SCAN ran up to four of the lowest. From r²SCAN's start, another learned potential then made bands to up to 32 points around the guest, and r²SCAN ran up to three of the lowest. Where r²SCAN met a lower start, both searches proposed again from there, for up to six rounds in all. r²SCAN's lowest band from the last start that moves the guest 1.8 Å or more is given, with any that ends in a well preferred. In 2 of the voids a like guest's result pointed to a much lower path or site, so its path, or its whole structure with this guest in its place, was tried too, with more rounds from any lower start. ", "definitions": "The solution energy is the cell's with the guest, less the host's and that of an atom of the guest's element. Where the host relaxed to a lower state once the guest was taken out, that state is the reference (host_settled_by_eV). The barrier is the path's top over its start, and the top over the element is the sum of those two. Any settling of the glass along the path counts in its top and end. Where the guest's resting place includes the chief moves of a still lower state, which the same cell reached once a guest was taken out in another run, that one is the reference (host_settled_in_another_run_by_eV). An element's reference is its crystal, relaxed in each functional: body-centred cubic Na. A rate is (kT/h) exp(−barrier/kT), with that prefactor assumed, for a guest that is already at the start. It ignores the hop back, and so is no rate of diffusion. Neighbours lie within 0.45 Å of the sum of the two covalent radii. Charges and volumes are Bader's, and are null where the program warned of unstable basins at or beside the guest, and for Be, whose charges proved erratic. Moments are Hirshfeld's, and in a host that is otherwise no magnet a small one on the cell alone may be an artefact. atoms_near lists those within 3.6 Å of the guest, by their x, y and z from it in Å. band is at the one k-point, and gives each image's distance of the guest from its start in Å, and its energy in eV. Of the other bands, an unfinished one was usually stopped as too high, so its top is no saddle, and one to no well ends under 0.05 eV below its top. band's_warnings are the program's own codes. estimated_change_at_a_relaxed_volume_eV comes from the pressures and the bulk modulus, and isn't included in any value.", "lab_check": "This missed its check. It rests on three loose measurements of Cu's activation energy, with a mark of 25% on average. The last probably includes the energy of solution, and our mean top over the element is 58% under it. We found no value that we could use for amorphous Ta–N, Ta–Si–N, Ti–Si–N, W–N or a carbide. In 32 scored cases in metallic glasses the same barrier was on average 53% off, and too low in all. So these single hops' barriers and rates shouldn't be taken for those of long-range diffusion. No solution energy was checked.", "known_errors": "Sites differ, so in nitrides and carbides a case's mean solution energy has a standard error of about 0.24 eV (34% of its typical size), and its mean barrier one of 0.23 eV (18%). In other hosts those are 0.16 eV (26%) and 0.18 eV (16%). A missed path leaves a barrier too high, and a missed site leaves a solution energy too high and usually its barrier too low. A settling of the glass that no run exposed counts as binding, and leaves a solution energy too low. The later rounds of the search lowered the first round's top by over 0.1 eV in 161 of 791 voids. In 5% of hops the motion across the top is chiefly the host's, so the barrier of the guest's own step may differ. In 15 cases, a search twice as hard from another seed moved 90 solution energies by a mean of 0.24 eV (31% of their mean size): 22 down and 14 up by over 0.1 eV, and at worst by 2.0. It moved 88 barriers by a mean of 0.29 eV (22% of their mean size): 22 down and 24 up by over 0.1 eV, and at worst by 2.5. It moved those 15 cases' mean barriers by a mean of 0.16 eV (12% of their mean size). Going from the one k-point to the mesh moved 1309 barriers of voids and vacancies by a mean of 0.05 eV (5% of their mean size), and a 3×3×3 mesh then moved 16 voids' barriers by a mean of 0.02 eV (1% of their mean size). VASP's r²SCAN, on the same structures, differed from 23 barriers by a mean of 0.005 eV (0.5% of their mean size). The test of a top's order left 13 voids' barriers unchanged, 12 of them in metallic glasses. Three more, in trial cells of nitrides, gave no comparison, as the repeat found a lower start. No larger cell was tried.", "the_host": {"cells": "3 periodic cells with no surface, chosen from four or five for a low energy and no strong Bragg peak, though so small a cell can be partly ordered or demixed. Learned potentials quenched them from the melt (NEP89, under 1 GPa, at about 8 and 10 K/ps; PET-MAD-S 1.6 at about 200 K/ps). The learned PET-MAD-S 1.6 annealed each briefly and kept whichever of 550 or more local disturbances, swaps of unlike atoms among them, lowered it, and r²SCAN relaxed it to about zero stress. Such a glass can still settle further, and a deposited film can be more porous, less pure or crystalline.", "atoms_in_a_cell": {"Al": 30, "C": 40, "Ti": 40}, "in_r²SCAN_without_spin": {"density_g_cm3": 3.9, "one_cell's_rough_bulk_modulus_GPa": 140, "states_at_the_Fermi_level_per_eV_and_atom": 0.38}}, "over_the_voids": {"solution_energy_eV": {"count": 6, "mean": {"r²SCAN": 1.62, "PBEsol": 1.68, "RPBE": 1.75}, "r²SCAN's_range": [0.88, 3.04], "r²SCAN's_standard_error": 0.32, "methods'_agreement_beyond_0.05_eV": {"on_each_member's_sign": {"agree": 6, "disagree": 0}, "on_each_pair's_order": {"agree": 13, "disagree": 1, "too_close_to_tell": 1}}}, "barrier_eV": {"count": 6, "mean": {"r²SCAN": 1.18, "PBEsol": 1.08, "RPBE": 1.08}, "r²SCAN's_range": [1.54], "r²SCAN's_standard_error": 0.11, "methods'_agreement_beyond_0.05_eV": {"on_each_member's_sign": {"agree": 6, "disagree": 0}, "on_each_pair's_order": {"agree": 10, "disagree": 2, "too_close_to_tell": 3}}}, "top_over_the_element_eV": {"count": 6, "mean": {"r²SCAN": 2.8, "PBEsol": 2.76, "RPBE": 2.82}, "r²SCAN's_range": [4.08], "r²SCAN's_standard_error": 0.32, "methods'_agreement_beyond_0.05_eV": {"on_each_member's_sign": {"agree": 6, "disagree": 0}, "on_each_pair's_order": {"agree": 14, "disagree": 0, "too_close_to_tell": 1}}}}, "voids": [{"cell": 1, "solution_energy_eV": {"r²SCAN": 0.88, "PBEsol": 0.74, "RPBE": 1.0}, "barrier_eV": {"r²SCAN": 1.2, "PBEsol": 1.28, "RPBE": 1.16}, "top_over_the_element_eV": {"r²SCAN": 2.08, "PBEsol": 2.03, "RPBE": 2.16}, "end_over_start_eV": {"r²SCAN": 0.98, "PBEsol": 1.2, "RPBE": 1.03}, "log10_of_the_hop's_rate_per_s": {"100 °C": {"r²SCAN": -3.3, "PBEsol": -4.5, "RPBE": -2.8, "spread": 1.7}, "400 °C": {"r²SCAN": 4.1, "PBEsol": 3.5, "RPBE": 4.4, "spread": 0.9}}, "in_r²SCAN": {"start's_distance_from_the_void_Å": 0.8, "at_the_start": {"neighbours": {"Al": {"count": 5, "shortest_Å": 2.78, "mean_Å": 2.87}, "C": {"count": 1, "shortest_Å": 2.54, "mean_Å": 2.54}, "Ti": {"count": 6, "shortest_Å": 2.72, "mean_Å": 3.26}}, "charge_e": null, "moment_μB": 0.0}, "host_atoms_displaced_over_1_Å_at_the_start": {"Al": 2}, "rise_in_the_cell's_pressure_on_insertion_GPa": 1.6, "estimated_change_at_a_relaxed_volume_eV": {"solution_energy": -0.07, "barrier": -0.03}, "at_the_top": {"neighbours": {"Al": {"count": 4, "shortest_Å": 2.44, "mean_Å": 2.96}, "C": {"count": 2, "shortest_Å": 2.31, "mean_Å": 2.39}, "Ti": {"count": 6, "shortest_Å": 2.45, "mean_Å": 2.95}}, "charge_e": null, "moment_μB": 0.0}, "moving_most_across_the_top": "the guest", "at_the_end": {"neighbours": {"Al": {"count": 2, "shortest_Å": 2.45, "mean_Å": 2.55}, "C": {"count": 3, "shortest_Å": 2.39, "mean_Å": 2.53}, "Ti": {"count": 8, "shortest_Å": 2.71, "mean_Å": 3.01}}, "charge_e": null, "moment_μB": 0.0}, "jump_Å": 3.01, "neighbours_left_behind": 7, "other_atoms_that_moved_over_1_Å": ["Al 2.0"], "band": [[0.0, 0.0], [0.3, 0.18], [0.4, 0.29], [0.4, 0.48], [0.5, 0.85], [0.8, 1.08], [1.5, 1.31], [2.0, 1.24], [2.4, 1.16], [2.7, 1.15], [3.0, 1.05]], "other_bands'_tops_eV": ["2.63", "2.16 (unfinished)", "3.02 (unfinished)"], "moved_with_spin": false, "rise_in_the_cell's_pressure_from_start_to_top_GPa": 0.31}}, {"cell": 1, "took_the_site_of_a_host_atom": "Al", "barrier_eV": {"r²SCAN": 1.4, "RPBE": 1.2}, "end_over_start_eV": {"r²SCAN": -0.1, "PBEsol": -0.23, "RPBE": -0.12}, "log10_of_the_hop's_rate_per_s": {"100 °C": {"r²SCAN": -6.0, "PBEsol": -3.2, "RPBE": -3.4, "spread": 2.8}, "400 °C": {"r²SCAN": 2.7, "PBEsol": 4.2, "RPBE": 4.1, "spread": 1.5}}, "host_settled_in_another_run_by_eV": {"r²SCAN": 0.21}, "in_r²SCAN": {"start's_distance_from_the_void_Å": 1.7, "at_the_start": {"neighbours": {"Al": {"count": 3, "shortest_Å": 2.51, "mean_Å": 2.79}, "C": {"count": 4, "shortest_Å": 2.3, "mean_Å": 2.53}, "Ti": {"count": 7, "shortest_Å": 2.65, "mean_Å": 3.02}}, "charge_e": null, "moment_μB": 0.0, "atoms_near": "C -2.28 0.16 0.26; C 0.47 2.22 -0.67; Al 1.84 -0.84 1.48; Ti -1.74 1.81 -0.86; C -1.20 0.30 -2.39; C 0.09 -0.72 2.67; Ti -1.87 -1.32 1.73; Al 2.36 -1.22 -1.15; Ti -2.33 -1.13 -1.37; Al 0.47 1.44 -2.55; Ti 0.16 -1.41 -2.75; Ti 2.57 1.60 -0.77; Ti 0.14 3.04 1.15; Ti -0.33 -3.21 -0.40; C 2.18 0.30 -2.47; Al -2.50 1.49 1.76; C 1.30 -2.78 -1.76"}, "host_atoms_displaced_over_1_Å_at_the_start": {"Al": 6, "C": 3}, "rise_in_the_cell's_pressure_on_insertion_GPa": 1.96, "estimated_change_at_a_relaxed_volume_eV": {"solution_energy": -0.12, "barrier": -0.08}, "at_the_top": {"neighbours": {"Al": {"count": 4, "shortest_Å": 2.46, "mean_Å": 2.94}, "C": {"count": 6, "shortest_Å": 2.53, "mean_Å": 2.67}, "Ti": {"count": 6, "shortest_Å": 2.63, "mean_Å": 3.05}}, "charge_e": null, "moment_μB": 0.0, "atoms_near": "Al -0.82 -1.84 -1.41; C -0.86 -1.41 1.92; C -0.16 1.68 -1.93; C -0.71 1.49 2.01; Ti 1.03 -0.07 2.42; C 2.54 0.02 0.87; Ti -0.51 2.68 -0.21; Al 1.95 1.93 0.52; C -2.59 -0.54 -0.96; C 0.48 2.20 1.73; Ti 1.97 1.09 -2.09; Al -0.14 -3.07 1.03; Al -3.10 0.89 0.49; Ti -2.55 -1.93 0.64; Ti -2.29 1.11 -2.09; Ti -1.94 0.08 2.70; Al 1.55 -1.69 -2.54"}, "moving_most_across_the_top": "Al, 2.5 Å from the guest", "at_the_end": {"neighbours": {"Al": {"count": 6, "shortest_Å": 2.6, "mean_Å": 2.89}, "C": {"count": 2, "shortest_Å": 2.44, "mean_Å": 2.46}, "Ti": {"count": 5, "shortest_Å": 2.56, "mean_Å": 3.15}}, "charge_e": null, "moment_μB": 0.0}, "jump_Å": 2.13, "neighbours_left_behind": 8, "other_atoms_that_moved_over_1_Å": ["Al 2.9"], "band": [[0.0, 0.0], [0.1, 0.17], [0.6, 0.3], [1.2, 1.0], [1.3, 1.01], [1.2, 0.5], [1.4, 0.74], [1.6, 1.29], [1.7, 1.08], [1.8, 0.16], [2.1, -0.11]], "other_bands'_tops_eV": ["1.31", "1.38", "1.89", "2.54 (unfinished)"], "moved_with_spin": false, "rise_in_the_cell's_pressure_from_start_to_top_GPa": 0.56}}, {"cell": 2, "took_the_site_of_a_host_atom": "Al", "solution_energy_eV": {"r²SCAN": 1.69, "PBEsol": 1.95, "RPBE": 1.89}, "barrier_eV": {"r²SCAN": 1.54, "PBEsol": 1.15, "RPBE": 1.42}, "top_over_the_element_eV": {"r²SCAN": 3.23, "PBEsol": 3.1, "RPBE": 3.31}, "end_over_start_eV": {"r²SCAN": 1.48, "PBEsol": 1.27, "RPBE": 1.39}, "log10_of_the_hop's_rate_per_s": {"100 °C": {"r²SCAN": -7.9, "PBEsol": -2.6, "RPBE": -6.2, "spread": 5.3}, "400 °C": {"r²SCAN": 1.6, "PBEsol": 4.6, "RPBE": 2.5, "spread": 3.0}}, "in_r²SCAN": {"start's_distance_from_the_void_Å": 2.0, "at_the_start": {"neighbours": {"Al": {"count": 7, "shortest_Å": 2.78, "mean_Å": 2.96}, "C": {"count": 1, "shortest_Å": 2.38, "mean_Å": 2.38}, "Ti": {"count": 5, "shortest_Å": 3.0, "mean_Å": 3.3}}, "charge_e": null, "moment_μB": 0.0, "atoms_near": "C -1.91 1.32 0.50; Al -0.66 -2.70 -0.16; Al 0.65 -1.45 -2.32; Al 0.81 -0.18 2.70; Al 1.12 1.70 -2.04; Ti 2.24 1.88 0.63; Al -0.87 1.95 2.12; Ti -2.89 -0.80 0.84; Al -0.86 0.23 -3.04; Al 1.74 -2.33 1.42; Ti -0.94 3.06 -0.57; Ti -2.92 1.17 -1.34; Al -0.72 -2.17 2.65"}, "host_atoms_displaced_over_1_Å_at_the_start": {"Al": 2}, "rise_in_the_cell's_pressure_on_insertion_GPa": 2.06, "estimated_change_at_a_relaxed_volume_eV": {"solution_energy": -0.14, "barrier": 0.06}, "at_the_top": {"neighbours": {"Al": {"count": 4, "shortest_Å": 2.51, "mean_Å": 2.74}, "C": {"count": 2, "shortest_Å": 2.43, "mean_Å": 2.48}, "Ti": {"count": 6, "shortest_Å": 2.36, "mean_Å": 3.06}}, "charge_e": null, "moment_μB": 0.0}, "moving_most_across_the_top": "the guest", "at_the_end": {"neighbours": {"Al": {"count": 3, "shortest_Å": 2.46, "mean_Å": 2.67}, "C": {"count": 3, "shortest_Å": 2.25, "mean_Å": 2.37}, "Ti": {"count": 7, "shortest_Å": 2.39, "mean_Å": 2.93}}, "charge_e": null, "moment_μB": 0.0}, "jump_Å": 4.4, "neighbours_left_behind": 12, "other_atoms_that_moved_over_1_Å": ["Al 3.0", "Al 1.6", "Al 1.4"], "band": [[0.0, 0.0], [0.5, 0.73], [0.9, 1.04], [1.5, 0.72], [1.6, 0.36], [2.0, 0.58], [2.7, 1.27], [3.7, 1.59], [4.2, 1.53], [4.5, 1.47], [4.4, 1.42]], "other_bands'_tops_eV": ["1.92 (unfinished)", "2.21 (unfinished)", "2.75 (unfinished)"], "moved_with_spin": false, "rise_in_the_cell's_pressure_from_start_to_top_GPa": -0.55}}, {"cell": 2, "took_the_site_of_a_host_atom": "Al", "doubts": ["Some of these results are doubtful; see the notes after them."], "solution_energy_eV": {"r²SCAN": 1.85, "PBEsol": 1.81, "RPBE": 1.88}, "barrier_eV": {"r²SCAN": 1.11, "PBEsol": 1.11, "RPBE": 1.14}, "top_over_the_element_eV": {"r²SCAN": 2.96, "PBEsol": 2.92, "RPBE": 3.02}, "end_over_start_eV": {"r²SCAN": 0.73, "PBEsol": 0.85, "RPBE": 0.82}, "log10_of_the_hop's_rate_per_s": {"100 °C": {"r²SCAN": -2.0, "PBEsol": -2.1, "RPBE": -2.4, "spread": 0.4}, "400 °C": {"r²SCAN": 4.9, "PBEsol": 4.8, "RPBE": 4.6, "spread": 0.3}}, "in_r²SCAN": {"start's_distance_from_the_void_Å": 1.7, "at_the_start": {"neighbours": {"Al": {"count": 7, "shortest_Å": 2.72, "mean_Å": 2.96}, "C": {"count": 1, "shortest_Å": 2.47, "mean_Å": 2.47}, "Ti": {"count": 5, "shortest_Å": 2.67, "mean_Å": 3.29}}, "charge_e": null, "moment_μB": 0.0}, "host_atoms_displaced_over_1_Å_at_the_start": {"Al": 3}, "rise_in_the_cell's_pressure_on_insertion_GPa": 2.19, "estimated_change_at_a_relaxed_volume_eV": {"solution_energy": -0.16, "barrier": -0.06}, "at_the_top": {"neighbours": {"Al": {"count": 8, "shortest_Å": 2.67, "mean_Å": 2.87}, "C": {"count": 1, "shortest_Å": 2.51, "mean_Å": 2.51}, "Ti": {"count": 2, "shortest_Å": 2.94, "mean_Å": 3.19}}, "charge_e": null, "moment_μB": 0.0, "atoms_near": "C -2.26 1.11 -0.03; Al -0.41 -0.76 2.52; Al 1.06 1.22 -2.15; Al -0.89 2.50 -0.58; Al 1.86 -1.68 1.24; Ti -2.78 -0.94 0.08; Al -0.66 -0.53 -2.84; Al 1.63 -1.61 -1.90; Al -2.13 0.97 1.96; Al 2.35 2.03 0.04; Ti -0.88 -3.15 1.06"}, "moving_most_across_the_top": "Al, 4.0 Å from the guest", "at_the_end": {"neighbours": {"Al": {"count": 11, "shortest_Å": 2.63, "mean_Å": 3.0}, "Ti": {"count": 3, "shortest_Å": 3.09, "mean_Å": 3.34}}, "charge_e": null, "moment_μB": 0.0}, "jump_Å": 3.32, "neighbours_left_behind": 8, "other_atoms_that_moved_over_1_Å": ["Al 2.9", "Al 1.6"], "band": [[0.0, 0.0], [0.0, -0.02], [0.4, 0.17], [0.8, 0.36], [1.2, 0.81], [1.2], [1.1, 0.9], [1.8, 0.96], [2.9, 0.7], [3.3, 0.57]], "band's_warnings": ["neb_end_point"], "other_bands'_tops_eV": ["1.37", "1.68", "1.21 (unfinished)", "1.43 (unfinished)", "1.95 (unfinished)"], "moved_with_spin": false, "rise_in_the_cell's_pressure_from_start_to_top_GPa": 0.42}, "notes_on_the_results": {"doubts": ["The motion across the top is chiefly that of other atoms, so the barrier of the hopping atom's own step may differ."]}}, {"cell": 3, "barrier_eV": {"PBEsol": 0.77, "RPBE": 0.66}, "end_over_start_eV": {"PBEsol": 0.51, "RPBE": 0.3}, "log10_of_the_hop's_rate_per_s": {"100 °C": {"r²SCAN": 2.4, "PBEsol": 2.5, "RPBE": 4.0, "spread": 1.6}, "400 °C": {"r²SCAN": 7.3, "PBEsol": 7.4, "RPBE": 8.2, "spread": 0.9}}, "in_r²SCAN": {"start's_distance_from_the_void_Å": 1.1, "at_the_start": {"neighbours": {"Al": {"count": 6, "shortest_Å": 2.52, "mean_Å": 2.84}, "C": {"count": 3, "shortest_Å": 2.28, "mean_Å": 2.5}, "Ti": {"count": 5, "shortest_Å": 3.06, "mean_Å": 3.28}}, "charge_e": null, "moment_μB": 0.0}, "host_atoms_displaced_over_1_Å_at_the_start": {}, "rise_in_the_cell's_pressure_on_insertion_GPa": 1.54, "estimated_change_at_a_relaxed_volume_eV": {"solution_energy": -0.07, "barrier": -0.03}, "at_the_top": {"neighbours": {"Al": {"count": 6, "shortest_Å": 2.62, "mean_Å": 2.85}, "C": {"count": 4, "shortest_Å": 2.71, "mean_Å": 2.8}, "Ti": {"count": 3, "shortest_Å": 3.0, "mean_Å": 3.2}}, "charge_e": null, "moment_μB": 0.0}, "moving_most_across_the_top": "Al, 5.1 Å from the guest", "at_the_end": {"neighbours": {"Al": {"count": 7, "shortest_Å": 2.66, "mean_Å": 2.92}, "C": {"count": 2, "shortest_Å": 2.5, "mean_Å": 2.58}, "Ti": {"count": 3, "shortest_Å": 2.94, "mean_Å": 3.32}}, "charge_e": null, "moment_μB": 0.0}, "jump_Å": 1.86, "neighbours_left_behind": 8, "other_atoms_that_moved_over_1_Å": ["Al 2.3", "Al 1.4"], "band": [[0.0, 0.0], [0.1, 0.07], [0.3, 0.24], [0.5, 0.4], [0.9, 0.57], [1.1, 0.73], [1.3, 0.8], [1.4, 0.78], [1.6, 0.61], [1.7, 0.47], [1.9, 0.41]], "other_bands'_tops_eV": ["1.40 (unfinished)", "1.60 (unfinished)", "1.74 (unfinished)"], "moved_with_spin": false, "rise_in_the_cell's_pressure_from_start_to_top_GPa": 0.28}}, {"cell": 3, "took_the_site_of_a_host_atom": "Al", "solution_energy_eV": {"r²SCAN": 3.04, "PBEsol": 3.03, "RPBE": 3.03}, "end_over_start_eV": {"r²SCAN": 0.3, "PBEsol": 0.28, "RPBE": 0.26}, "log10_of_the_hop's_rate_per_s": {"100 °C": {"r²SCAN": -1.1, "PBEsol": -0.6, "RPBE": 0.8, "spread": 1.9}, "400 °C": {"r²SCAN": 5.4, "PBEsol": 5.7, "RPBE": 6.5, "spread": 1.1}}, "in_r²SCAN": {"start's_distance_from_the_void_Å": 1.6, "at_the_start": {"neighbours": {"Al": {"count": 5, "shortest_Å": 2.61, "mean_Å": 2.72}, "C": {"count": 1, "shortest_Å": 2.36, "mean_Å": 2.36}, "Ti": {"count": 7, "shortest_Å": 2.89, "mean_Å": 3.14}}, "charge_e": null, "moment_μB": 0.0}, "host_atoms_displaced_over_1_Å_at_the_start": {"Al": 1, "Ti": 1}, "rise_in_the_cell's_pressure_on_insertion_GPa": 1.75, "estimated_change_at_a_relaxed_volume_eV": {"solution_energy": -0.09, "barrier": -0.12}, "at_the_top": {"neighbours": {"Al": {"count": 6, "shortest_Å": 2.57, "mean_Å": 2.91}, "C": {"count": 1, "shortest_Å": 2.39, "mean_Å": 2.39}, "Ti": {"count": 5, "shortest_Å": 2.72, "mean_Å": 2.86}}, "charge_e": null, "moment_μB": 0.0}, "moving_most_across_the_top": "Al, 2.6 Å from the guest", "at_the_end": {"neighbours": {"Al": {"count": 8, "shortest_Å": 2.7, "mean_Å": 3.0}, "Ti": {"count": 5, "shortest_Å": 2.88, "mean_Å": 3.03}}, "charge_e": null, "moment_μB": 0.0}, "jump_Å": 2.85, "neighbours_left_behind": 6, "other_atoms_that_moved_over_1_Å": ["Al 3.0", "Al 2.0", "Ti 1.2"], "band": [[0.0, 0.0], [0.7, 0.22], [1.2, 0.42], [1.3, 0.34], [1.1, 0.69], [1.4, 1.05], [1.9], [2.2, 1.11], [2.5, 0.89], [2.6, 0.52], [2.9, 0.38]], "other_bands'_tops_eV": ["1.19", "1.69", "1.50 (unfinished)", "1.56 (unfinished)", "1.99 (unfinished)", "2.61 (unfinished)"], "proposed_paths_that_gave_no_band": 1, "moved_with_spin": false, "rise_in_the_cell's_pressure_from_start_to_top_GPa": 0.93}}], "run_times": ["a search for paths on the learned potential PET-MAD-S 1.6 (111 atoms): 3,093 s on 16 vCPUs (AMD EPYC).", "r²SCAN relaxations and elastic bands in our DFT code, for a guest in a void, 6 runs (111 atoms): 528 to 1,131 s each on 16 vCPUs (AMD EPYC, Intel Xeon).", "searches for saddles and their ends with a learned potential, and not DFT, 7 runs (111 atoms): 32 to 85 s each on one shared H100.", "r²SCAN relaxations and elastic bands in our DFT code, for a guest in a void, 11 runs (111 atoms): 14 to 62 s each on one H100.", "searches for lower electronic states, and single points in r²SCAN, PBEsol and RPBE, in our DFT code, 6 runs (111 atoms): 68 to 79 s each on one H100.", "a search for paths on the learned potential PET-MAD-S 1.6 (111 atoms): 2,638 s on 4 vCPUs (AMD EPYC 9755).", "r²SCAN relaxation of an element's crystal in our DFT code (1 atoms): 8 s on 8 vCPUs (AMD EPYC).", "PBEsol relaxation of an element's crystal in our DFT code (1 atoms): 6 s on 8 vCPUs (AMD EPYC).", "RPBE relaxation of an element's crystal in our DFT code (1 atoms): 7 s on 8 vCPUs (AMD EPYC).", "searches for lower electronic states, and single points in r²SCAN, PBEsol and RPBE, in our DFT code, 3 runs (110 atoms): 23 to 27 s each on one H200."]}